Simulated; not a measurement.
{"formula": "MgGeN2", "space_group": "Pna2_1", "property": "pair of antisites", "of": {"defect": "Ge and Mg on each other's sites", "charge": 0}, "method": {"name": "r²SCAN supercell, relaxed in a fixed cell", "program": "dft", "known_error": "It wasn't checked against measurement; in seven tests a larger cell changed it by up to 0.34 eV, and may change it by more where the two atoms aren't neighbours or leave their sites."}, "notes": ["Two nearby atoms of unlike elements, from among Ge and Mg, were exchanged in a supercell of 64 atoms that repeats every 10.0 Å, and all atoms were relaxed in the fixed cell.", "Only the neutral defect was calculated, though in a crystal with a gap a charged one may cost less.", "The remaining notes are on the crystal's structure and ground state.", "The gap in r²SCAN is typically 20 to 30% too narrow, by our tests."], "values": {"energy_to_exchange_two_nearby_atoms_eV": 2.1}, "structure": {"cell": {"a": 5.498, "b": 6.606, "c": 5.171}, "sites": [["Mg", "4a", 0.0849, 0.1234, 0], ["Ge", "4a", 0.0736, 0.6258, 0.0078], ["N", "4a", 0.0598, 0.6066, 0.3673], ["N", "4a", 0.1006, 0.1439, 0.406]], "relaxed_in": "r²SCAN", "starting_structure": "a calculated one from the Materials Project"}, "ground_state": {"method": "r²SCAN", "program": "dft", "energy_above_hull_meV_per_atom": 0, "magnetic_order": "none"}, "notes_on_the_results": {"notes": ["The cheapest pair is Ge–Mg (3.32 Å), whose exchange takes 2.10 eV.", "The mean distance to the atoms that were nearest to each site goes from 1.86 to 2.03 Å with Mg on Ge's site and from 2.09 to 1.90 Å with Ge on Mg's site. The only distance that shortens by 0.4 Å or more, to under 3.6 Å, is N–N, from 3.56 to 3.16 Å.", "The crystal's gap in r²SCAN is 3.35 eV, and the swap leaves 4.0 electrons in it, about 0.4 eV above the valence band. Further filled levels lie up to about 0.1 eV above the valence band.", "A learned potential (PET-OMat) gave DFT its first guesses, and found no other low minimum by pushing the atoms around this pair, leaving aside any in which it goes back. Also relaxed: Ge–Mg (3.15 Å), 0.06 eV higher; Ge–Mg (3.29 Å), 0.09 eV higher; Ge–Mg (3.22 Å), 0.13 eV higher; Ge–Mg (3.16 Å), 0.14 eV higher; Ge–Mg (3.26 Å), 0.17 eV higher.", "The remaining notes are on the crystal's structure and ground state.", "An estimate puts this formula's other structure higher. It rests on a stored DFT result in the DFT code's r²SCAN+rVV10, shifted by a fit to the scale of the DFT code's r²SCAN. Only the shift depends on a structure that a learned potential relaxed."]}, "run_times": {"this_property": ["The learned potential PET-OMat, relaxations of a supercell with an antisite pair (64 atoms, 6 defect positions): 30 s on 16 vCPUs (Intel Xeon).", "r²SCAN relaxation in a fixed cell, 7 runs (64 atoms, 2×2×2 k-mesh): from 39 s to 1.8 min (both of those: 4 steps) on 16 vCPUs (AMD EPYC), summing to 9.5 min.", "r²SCAN single point, 17 runs (64 atoms): from 33 s (3×3×3 k-mesh) to 2.2 min (2×2×2 k-mesh, spin-polarised) on 16 vCPUs, summing to 20 min.", "r²SCAN single point, 2 runs (16 atoms): 4 s (32 k-points) and 9 s (108 k-points) on 4 vCPUs (AMD EPYC).", "Together these used 7.9 vCPU-hours.", "Its runs, timed or not, include those on the perfect crystal."]}}